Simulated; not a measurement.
{"formula": "MgBi3", "space_group": "Imm2", "property": "electric field gradients and quadrupole couplings", "method": {"name": "r²SCAN+rVV10", "program": "dft", "known_error": "In our tests on 74 crystals, 83 quadrupole couplings of various elements lay typically 10% from the measured ones, and within 25% four times in five, though small ones can be far off."}, "notes": ["The gradients are for atoms at rest. Vzz is the tensor's principal value of largest size. A coupling is the size of eQVzz/h, for the isotope's tabulated quadrupole moment Q (Stone, IAEA, INDC(NDS)-0833, 2021, and for Bi arXiv:2503.19488). A site's number counts its element's sites in the structure's order. The gradients are calculated with harder PAW data than usual, which can change the gradients at elements other than Bi by about a tenth.", "Spin–orbit coupling is left out, which can move the gradients at and beside Bi. In our tests it moved some heavy elements' by next to nothing, and Bi's in Bi₂Se₃ by over half."], "caution": "Some of these results are doubtful; see the notes after them.", "values": {"sites": {"Mg": {"Vzz_1e21_V_per_m2": 0.82, "asymmetry": 0.0, "isotope": "25Mg", "quadrupole_coupling_size_MHz": 3.95, "highest_NQR_line_MHz": 1.18}, "Bi1": {"Vzz_1e21_V_per_m2": 17.7, "asymmetry": 0.32, "Vzz_axis": "along a (towards a neighbouring Bi)", "isotope": "209Bi", "quadrupole_coupling_size_MHz": 180, "highest_NQR_line_MHz": 29.8}, "Bi2": {"Vzz_1e21_V_per_m2": -55.0, "asymmetry": 0.32, "Vzz_axis": "at 33° to its shortest bond (to Mg)", "isotope": "209Bi", "quadrupole_coupling_size_MHz": 562, "highest_NQR_line_MHz": 92.8}}}, "structure": {"cell": {"a": 3.353, "b": 12.262, "c": 5.842}, "sites": [["Mg", "2a", 0, 0, 0], ["Bi", "2b", 0, 0.5, 0.0507], ["Bi", "4d", 0, 0.3076, 0.6921]], "relaxed_in": "r²SCAN+rVV10", "starting_structure": "a calculated one from the Alexandria database"}, "ground_state": {"method": "r²SCAN+rVV10", "program": "dft", "energy_above_hull_meV_per_atom": 146, "magnetic_order": "none"}, "notes_on_the_results": {"notes": ["By Löwdin's projections, Bi1's p orbital along the axis of Vzz holds 1.10 electrons, and the two across it 1.19 each on average; Bi2's p orbital along the axis of Vzz holds 1.38 electrons, and the two across it 1.00 each on average. These counts move charge from anions to cations, so they compare only between sites with like neighbours, and to about 0.03 electron. In our tests such counts followed large changes of a gradient, but not always those of about 10%.", "At Mg, a coarser mesh of k-points may change the gradient by up to a quarter, or by 0.04 × 10²¹ V/m² where it is small."]}, "run_times": {"this_property": ["r²SCAN+rVV10 single point with electric field gradients, 2 runs (4 atoms, 800 eV cutoff): 33 s (3,456 k-points) and 2.9 min (8,640 k-points) on 16 vCPUs.", "r²SCAN+rVV10 single point (4 atoms, 1,728 k-points): 10 s on 16 vCPUs (AMD EPYC).", "Together these used 58 vCPU-minutes."]}}